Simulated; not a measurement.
{"formula": "Cu3Se4", "space_group": "C2/m", "property": "relaxed structure and formation energy", "method": {"name": "r²SCAN", "program": "dft", "known_error": "On compounds other than oxides and halides in our tests, it missed measured formation enthalpies by 0.06 eV per atom and volumes by 1.6% on average. Its competing phases and elements may have used any of our builds. Put on one zero, their energies agreed within 0.13 meV per atom in nine of ten, but about one magnetic run in fifty ended in another state."}, "notes": ["The hull is built from a list of measured and predicted phases of these elements, in the same method. Most of those were relaxed by a learned potential and then loosely by DFT, which in a few left the potential's cell as it was.", "In our tests the cohesive energies of 22 transition metals missed by 0.4 eV per atom on average, and a compound carries its elements' errors in proportion.", "The states at the Fermi level are averaged over about 0.1 eV.", "A label such as Cu1 counts that element's sites, in the structure's order.", "The formation energy is relative to fcc Cu and trigonal Se.", "Our list of phases has no other structure of this formula, so none was compared."], "values": {"formation_energy_eV_per_atom": -0.097, "energy_above_hull_meV_per_atom": 78, "cohesive_energy_eV_per_atom": 3.21, "band_gap_eV": 0.0, "states_at_fermi_level_per_eV_per_atom": 0.53, "unenhanced_sommerfeld_coefficient_mJ_per_K2_per_mol_of_atoms": 1.25, "density_g_per_cm3": 6.45, "volume_Å3_per_atom": 18.64, "magnetic_order": "none", "dimensions_of_bonding": 3, "is_polar": false, "nearest_neighbours_Å": {"Se–Se": 2.39, "Cu–Se": 2.44}, "neighbours": {"Cu1": "6 Se (2 at 2.47 and 4 at 2.64 Å) [CuSe₆ octahedron, angles 86 to 94°]", "Cu2": "5 Se (2 at 2.44, 2 at 2.49 and 1 at 2.52 Å) [CuSe₅ square pyramid]", "Se1": "1 Se at 2.39 Å and 3 Cu (2 at 2.44 and 1 at 2.47 Å)", "Se2": "5 Cu (2 at 2.49, 1 at 2.52 and 2 at 2.64 Å)"}, "shortest_distances_of_other_pairs_Å": {"Cu–Cu": 3.32}, "lowest_mixture_of_other_formulas": [{"formula": "CuSe", "space_group": "P-3m1", "share_of_atoms": 0.857, "formation_energy_eV_per_atom": -0.203, "structure_is_from": "our own calculations"}, {"formula": "Se", "share_of_atoms": 0.143}], "energy_above_that_mixture_meV_per_atom": 78}, "structure": {"cell": {"a": 12.784, "b": 3.614, "c": 6.138, "beta": 113.06}, "sites": [["Cu", "2a", 0, 0, 0], ["Cu", "4i", 0.3004, 0, 0.3361], ["Se", "4i", 0.077, 0, 0.6892], ["Se", "4i", 0.345, 0, 0.7734]], "relaxed_in": "r²SCAN", "before_relaxation": {"source": "a calculated one from the Alexandria database", "space_group": "C2/m", "cell": {"a": 12.933, "b": 3.652, "c": 6.136, "beta": 112.96}, "sites": [["Cu", "2a", 0, 0, 0], ["Cu", "4i", 0.3011, 0, 0.3363], ["Se", "4i", 0.0774, 0, 0.6911], ["Se", "4i", 0.3434, 0, 0.7742]]}}, "notes_on_the_results": {"notes": ["DFT reaches this structure both by itself and after a learned potential has taken the relaxation's first steps. No distortion of lower symmetry was looked for, except any that an order of spins or orbitals brings, so the crystal may be unstable against one.", "Through its 6 Se, Cu1 shares edges with 4 Cu, and corners with 12 Cu (Cu–Se–Cu 112 to 165°). Through its 5 Se, Cu2 shares edges with 5 Cu, and corners with 6 Cu (Cu–Se–Cu 112 to 165°).", "No lower state came from starting with parallel or opposed spins."]}, "run_times": {"relaxation_and_ground_state": ["The learned potential PET-MAD, first guess at the structure, which DFT may not use (7 atoms): 17 s on 4 vCPUs (AMD EPYC).", "r²SCAN single point, 11 runs (7 atoms): from 11 s (64 k-points, spin-polarised) to 32 s (270 k-points, spin-polarised, light settings) on 4 vCPUs (AMD EPYC), summing to 3.6 min.", "r²SCAN single point, 3 runs (14 atoms, spin-polarised, light settings): from 10 s (135 k-points) to 15 s (144 k-points) on 16 vCPUs (AMD EPYC), summing to 36 s.", "r²SCAN relaxation, 2 runs (7 atoms): 12 s (300 k-points, 6 steps) and 18 s (288 k-points, 10 steps) on 16 vCPUs (AMD EPYC).", "r²SCAN relaxation (7 atoms, 135 k-points, 5 steps): 16 s on 4 vCPUs (AMD EPYC).", "r²SCAN single point with band energies (7 atoms, 384 k-points, bands at 414 k-points): 15 s on 16 vCPUs (AMD EPYC).", "Together these used 38 vCPU-minutes."]}}